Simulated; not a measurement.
{"formula": "CsNa3P4O12·4H2O", "space_group": "Imm2", "property": "electronic permittivity and Born charges", "method": {"name": "HSE06 perturbation theory, with the ions held, on the structure from r²SCAN", "program": "dft", "known_error": "In our tests of HSE06 on 19 crystals without moments, the electronic permittivity was typically 2% from the measured one, and at worst 35% too low, but no tested crystal was molecular or hydrogen-bonded."}, "notes": ["The indices and the reflectance, at normal incidence, hold well below the gap and above the vibrations, and the polarisability is by Clausius and Mossotti's relation. A single permittivity is a mean over directions, and the single index and the reflectance follow from the mean electronic permittivity. The principal indices are listed lowest first, and the birefringence is their spread.", "Tensors have x along a and y in the plane of a and b, and a Born tensor is that of the atom at its site's listed position, with a row for each direction of the field. An element's sites are numbered in the structure's order.", "The structure's stability wasn't tested in HSE06.", "The remaining notes are on the crystal's structure and ground state.", "The gap in r²SCAN is typically 20 to 30% too narrow, by our tests."], "values": {"electronic_permittivity": 2.16, "refractive_index": 1.47, "principal_refractive_indices": [1.462, 1.47, 1.479], "birefringence": 0.017, "reflectance_below_the_gap": 0.036, "electronic_polarisability_Å3_per_formula_unit": 25.8, "electronic_permittivity_tensor": [[2.19, 0, 0], [0, 2.16, 0], [0, 0, 2.14]], "born_charges_e": [{"site": "Cs", "mean": 1.3, "tensor": [[0.97, 0, 0], [0, 1.41, 0], [0, 0, 1.52]]}, {"site": "Na1", "mean": 1.14, "tensor": [[1.24, 0, 0], [0, 1.04, 0], [0, 0, 1.13]]}, {"site": "Na2", "mean": 1.11, "tensor": [[1.09, 0, 0], [0, 1.18, -0.11], [0, -0.16, 1.07]]}, {"site": "H1", "mean": 0.51, "tensor": [[0.64, 0.26, -0.07], [0.3, 0.56, 0.01], [-0.03, 0.07, 0.32]]}, {"site": "H2", "mean": 0.51, "tensor": [[0.66, -0.03, 0.25], [0.02, 0.35, 0.03], [0.28, -0.03, 0.51]]}, {"site": "P", "mean": 3.22, "tensor": [[3.46, 0.35, -0.33], [0.19, 3.4, 0.07], [0.11, -0.23, 2.8]]}, {"site": "O1", "mean": -1.61, "tensor": [[-0.93, 0, 0.02], [0, -2.82, 0], [-0.1, 0, -1.09]]}, {"site": "O2", "mean": -1.71, "tensor": [[-3.16, 0, 0], [0, -0.96, 0], [0, 0.11, -0.99]]}, {"site": "O3", "mean": -0.95, "tensor": [[-1.01, 0, 0], [0, -1.08, -0.02], [0, -0.12, -0.76]]}, {"site": "O4", "mean": -0.96, "tensor": [[-1.09, 0, 0], [0, -0.85, -0.05], [0, 0.02, -0.94]]}, {"site": "O5", "mean": -1.34, "tensor": [[-1.42, -0.11, 0.39], [-0.14, -1.13, 0.1], [0.33, -0.01, -1.47]]}, {"site": "O6", "mean": -1.45, "tensor": [[-1.35, -0.36, 0.36], [-0.22, -1.52, 0.45], [0.11, 0.36, -1.47]]}]}, "structure": {"cell": {"a": 7.765, "b": 14.376, "c": 6.949}, "sites": [["Cs", "2a", 0, 0, -0.0099], ["Na", "2b", 0, 0.5, 0.3217], ["Na", "4d", 0, 0.2795, 0.2729], ["H", "8e", 0.0993, 0.2444, 0.9038], ["H", "8e", 0.0989, 0.3598, 0.6557], ["P", "8e", 0.1952, 0.1018, 0.5039], ["O", "4c", 0.2016, 0, 0.4043], ["O", "4d", 0, 0.1066, 0.5802], ["O", "4d", 0, 0.2147, 0.9626], ["O", "4d", 0, 0.3696, 0.5718], ["O", "8e", 0.1962, 0.3953, 0.1789], ["O", "8e", 0.2215, 0.169, 0.3429]], "relaxed_in": "r²SCAN", "starting_structure": "a measured one from the Crystallography Open Database"}, "ground_state": {"method": "r²SCAN", "program": "dft", "energy_above_hull_meV_per_atom": 33, "magnetic_order": "none"}, "run_times": {"this_property": ["HSE06 single point (32 atoms, 9 k-points): 37 s on 16 vCPUs (Intel Xeon).", "HSE06 DFPT permittivity and Born charges with their ground state (32 atoms, 9 k-points, further k-points of its own for the field's response): 41 s on 16 vCPUs (AMD EPYC).", "Together these used 21 vCPU-minutes."]}}